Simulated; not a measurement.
{"series": "Loss of CF3 from MH(CF3) as a radical, in the gas", "what_changes": "the central atom, M", "about": "These values are gathered from the members' own records, and the series may have further members that aren't given here. A pair of members is compared in the methods that have both. The methods disagree on it if two put it in opposite orders, each by more than any stated margin, and it's otherwise too close to tell if one is within that margin. Signs are counted likewise. A percentage is null where the mean size is within the margin. Agreement between methods doesn't show that they're right.", "quantities": [{"quantity": "the reaction's enthalpy at 298 K, in kJ/mol", "methods_and_checks": ["Single points, in Gaussian bases, on PBE0-D3(BJ) structures, with shared vibrational and spin–orbit terms. CCSD(T) is in a triple-zeta basis, with MP2's correction to quadruple zeta. A member may never have been made. The check that follows covers only the members that are marked as within it. On 36 measured main-group bond enthalpies (nearly all to H, halogens or alkyls, and none of them to Ga or In), ωB97M-V is off by a mean of 10 kJ/mol (3.1%), and passes the marks that were set beforehand."], "members": [{"member": "ZnH(CF3)", "note": "Bonds like this one missed the check: ωB97M-V puts the first bonds of ZnEt2, CdMe2 and HgMe2 15 to 26% over their measured values, and CCSD(T) is high too.", "ωB97M-V": 313.6, "PBE0-D3(BJ)": 287.3, "r²SCAN-D4": 284.0, "ωB97M(2)": 312.1, "CCSD(T)": 319.8}, {"member": "SeH(CF3)", "note": "It's within the check.", "ωB97M-V": 268.8, "PBE0-D3(BJ)": 258.7, "r²SCAN-D4": 254.2, "ωB97M(2)": 272.4, "CCSD(T)": 267.6}, {"member": "TeH(CF3)", "note": "It's within the check. TeH has a degenerate ground state, whose spin–orbit lowering (about 22 kJ/mol to first order) is treated only roughly, and may be missed in part or wholly. Every method shares that error.", "ωB97M-V": 212.9, "PBE0-D3(BJ)": 203.1, "r²SCAN-D4": 197.2, "ωB97M(2)": 216.1, "CCSD(T)": 212.5}], "agreement": {"margin": 4.0, "all methods": {"on_each_member's_sign": {"agree": 3, "disagree": 0}, "on_each_pair's_order": {"agree": 3, "disagree": 0}}, "PBE0-D3(BJ) against ωB97M-V": {"on_each_member's_sign": {"agree": 3, "disagree": 0}, "on_each_pair's_order": {"agree": 3, "disagree": 0}, "mean_difference": -15.4, "mean_absolute_difference_as_percent_of_the_mean_size": 5.8, "mean_absolute_difference_in_changes_between_members_as_percent_of_their_mean_size": 16.4}, "r²SCAN-D4 against ωB97M-V": {"on_each_member's_sign": {"agree": 3, "disagree": 0}, "on_each_pair's_order": {"agree": 3, "disagree": 0}, "mean_difference": -20.0, "mean_absolute_difference_as_percent_of_the_mean_size": 7.5, "mean_absolute_difference_in_changes_between_members_as_percent_of_their_mean_size": 14.9}, "ωB97M(2) against ωB97M-V": {"on_each_member's_sign": {"agree": 3, "disagree": 0}, "on_each_pair's_order": {"agree": 3, "disagree": 0}, "mean_difference": 1.77, "mean_absolute_difference_as_percent_of_the_mean_size": 1.0, "mean_absolute_difference_in_changes_between_members_as_percent_of_their_mean_size": 5.1}, "CCSD(T) against ωB97M-V": {"on_each_member's_sign": {"agree": 3, "disagree": 0}, "on_each_pair's_order": {"agree": 3, "disagree": 0}, "mean_difference": 1.53, "mean_absolute_difference_as_percent_of_the_mean_size": 1.0, "mean_absolute_difference_in_changes_between_members_as_percent_of_their_mean_size": 7.3}}}, {"quantity": "the length of the bond that breaks, in Å", "methods_and_checks": ["Relaxed in PBE0-D3(BJ), in the DFT code. On 33 measured gas-phase bond lengths, PBE0-D3(BJ) is off by a mean of 0.009 Å (0.5%), and passes the marks that were set beforehand."], "members": [{"member": "ZnH(CF3)", "PBE0-D3(BJ)": 1.983}, {"member": "SeH(CF3)", "PBE0-D3(BJ)": 1.957}, {"member": "TeH(CF3)", "PBE0-D3(BJ)": 2.173}]}]}